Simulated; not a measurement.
{"series": "CCCC* → 2 C2*, on the clean faces of conductors", "what_changes": "the face", "about": "These values are gathered from the members' own records, and the series may have further members that aren't given here. A pair of members is compared in the methods that have both. The methods disagree on it if two put it in opposite orders, each by more than any stated margin, and it's otherwise too close to tell if one is within that margin. Signs are counted likewise. A percentage is null where the mean size is within the margin. Agreement between methods doesn't show that they're right.", "quantities": [{"quantity": "the reaction's energy, in eV", "methods_and_checks": ["Plane-wave PAW DFT. rev-vdW-DF2 made the structures and vibrations, from starts that learned potentials proposed, and r²SCAN+rVV10, optB88-vdW and RPBE are single points on those structures. optB88-vdW is close kin to rev-vdW-DF2, so their agreement shows little, and RPBE has no dispersion, so it binds large fragments too weakly. A star marks what is adsorbed. Each fragment is alone in its cell on a clean face, where a film that grows is crowded and rough. Energies are electronic, with no zero-point energy unless they say so. Against 9 binding energies of H, O and small molecules on Ru, Rh and Ir, derived from measurements, the mean absolute error was 0.33 eV (29% of the mean size) in rev-vdW-DF2, 0.49 (43%) in r²SCAN+rVV10, 0.33 (29%) in optB88-vdW and 0.29 (25%) in RPBE. In rev-vdW-DF2, all of them were too strong. RPBE's error is mostly that of NH₃ and two alkanes, which it binds too weakly or not at all. In rev-vdW-DF2, 7 differences between them of over 0.2 eV (0.61 on average) were 25% off, and 100% had the right sign. So rev-vdW-DF2 missed our pass mark (0.2 eV and 25%, with differences under 50% off and 85% right in sign). Trends between faces are barely tested. No measured case had a halogen, a precursor or a large ligand, or was on Mo or a compound. No measured case had B, Si, P, a bare cluster or a C–C scission, and the error in an energy of formation grows with each atom."], "members": [{"member": "Al₃Sc(111)", "note": "C2* moves an atom of the slab by 0.87 Å, so it doesn't simply lie on the face as that was cut.", "rev-vdW-DF2": -0.57, "r²SCAN+rVV10": -0.82, "optB88-vdW": -0.69, "RPBE": -0.21}, {"member": "Al₃Ta(110)", "rev-vdW-DF2": 0.44, "r²SCAN+rVV10": 0.36, "optB88-vdW": 0.43, "RPBE": 0.09}, {"member": "Al₃Ti(110)", "rev-vdW-DF2": 0.28, "r²SCAN+rVV10": 0.2, "optB88-vdW": 0.28, "RPBE": 0.03}, {"member": "C54-TiSi₂(111)", "note": "CCCC* moves an atom of the slab by 1.1 Å, so it doesn't simply lie on the face as that was cut.", "rev-vdW-DF2": 0.14, "r²SCAN+rVV10": 0.21, "optB88-vdW": 0.31, "RPBE": 0.27}, {"member": "CoAl(110)", "note": "C2* had the program's warning on its electronic state: unconfirmed nonmagnetic state.", "rev-vdW-DF2": 0.41, "r²SCAN+rVV10": 0.56, "optB88-vdW": 0.23, "RPBE": 0.47}, {"member": "CoSi(100)", "rev-vdW-DF2": -0.18, "r²SCAN+rVV10": -0.54, "optB88-vdW": 0.01, "RPBE": -0.04}, {"member": "CoSi₂(111)", "note": "CCCC* moves an atom of the slab by 1.12 Å, so it doesn't simply lie on the face as that was cut.", "rev-vdW-DF2": 0.36, "r²SCAN+rVV10": 0.26, "optB88-vdW": 0.2, "RPBE": 0.21}, {"member": "CsCl-type RuSi(110)", "note": "CCCC* moves an atom of the slab by 1.09 Å, so it doesn't simply lie on the face as that was cut.", "rev-vdW-DF2": 0.33, "r²SCAN+rVV10": 0.39, "optB88-vdW": 0.25, "RPBE": 0.16}, {"member": "Ir(111)", "rev-vdW-DF2": 0.07, "r²SCAN+rVV10": -0.11, "optB88-vdW": 0.22, "RPBE": 0.09}, {"member": "Ir(211)", "rev-vdW-DF2": -0.97, "r²SCAN+rVV10": -1.16, "optB88-vdW": -1.0, "RPBE": -1.01}, {"member": "IrAl(110)", "rev-vdW-DF2": -0.66, "r²SCAN+rVV10": -0.83, "optB88-vdW": -0.74, "RPBE": -0.59}, {"member": "IrSi(011)", "rev-vdW-DF2": 0.43, "r²SCAN+rVV10": 0.49, "optB88-vdW": 0.44, "RPBE": 0.49}, {"member": "MnP-type RhSi(011)", "rev-vdW-DF2": 0.84, "r²SCAN+rVV10": 0.62, "optB88-vdW": 0.97, "RPBE": 0.87}, {"member": "Mo(110)", "rev-vdW-DF2": -0.94, "r²SCAN+rVV10": -1.02, "optB88-vdW": -1.01, "RPBE": -0.98}, {"member": "Mo(321)", "rev-vdW-DF2": -1.0, "r²SCAN+rVV10": -1.17, "optB88-vdW": -1.1, "RPBE": -1.1}, {"member": "Mo₃Si(110)", "rev-vdW-DF2": -0.08, "r²SCAN+rVV10": -0.14, "optB88-vdW": -0.18, "RPBE": -0.11}, {"member": "NbSi₂(10-12)", "rev-vdW-DF2": 0.98, "r²SCAN+rVV10": 1.05, "optB88-vdW": 1.01, "RPBE": 0.9}, {"member": "NiAl(110)", "rev-vdW-DF2": -0.64, "r²SCAN+rVV10": -0.77, "optB88-vdW": -0.71, "RPBE": -0.49}, {"member": "NiSi(111)", "rev-vdW-DF2": -0.16, "r²SCAN+rVV10": -0.29, "optB88-vdW": -0.18, "RPBE": -0.17}, {"member": "NiSi₂(111)", "note": "CCCC* moves an atom of the slab by 1.09 Å, so it doesn't simply lie on the face as that was cut.", "rev-vdW-DF2": 0.35, "r²SCAN+rVV10": 0.07, "optB88-vdW": 0.28, "RPBE": 0.26}, {"member": "PtSi(011)", "rev-vdW-DF2": 2.27, "r²SCAN+rVV10": 2.22, "optB88-vdW": 2.3, "RPBE": 2.18}, {"member": "Rh(111)", "rev-vdW-DF2": 0.17, "r²SCAN+rVV10": 0.04, "optB88-vdW": 0.24, "RPBE": 0.16}, {"member": "Rh(211)", "rev-vdW-DF2": -0.71, "r²SCAN+rVV10": -0.86, "optB88-vdW": -0.75, "RPBE": -0.75}, {"member": "RhAl(110)", "rev-vdW-DF2": -0.47, "r²SCAN+rVV10": -0.68, "optB88-vdW": -0.53, "RPBE": -0.43}, {"member": "Ru(0001)", "rev-vdW-DF2": -0.22, "r²SCAN+rVV10": -0.38, "optB88-vdW": -0.18, "RPBE": -0.2}, {"member": "Ru(10-15)", "rev-vdW-DF2": -1.13, "r²SCAN+rVV10": -1.32, "optB88-vdW": -1.17, "RPBE": -1.15}, {"member": "RuAl(100)", "rev-vdW-DF2": 0.07, "r²SCAN+rVV10": -0.27, "optB88-vdW": -0.01, "RPBE": 0.13}, {"member": "ScSi(010)", "rev-vdW-DF2": -0.38, "r²SCAN+rVV10": -0.47, "optB88-vdW": -0.29, "RPBE": -0.1}, {"member": "TaSi₂(10-12)", "rev-vdW-DF2": 0.97, "r²SCAN+rVV10": 1.22, "optB88-vdW": 0.94, "RPBE": 0.87}, {"member": "tetragonal MoSi₂(112)", "rev-vdW-DF2": 1.04, "r²SCAN+rVV10": 1.02, "optB88-vdW": 0.96, "RPBE": 0.85}, {"member": "tetragonal WSi₂(112)", "rev-vdW-DF2": 0.96, "r²SCAN+rVV10": 0.9, "optB88-vdW": 0.88, "RPBE": 0.77}, {"member": "γ-TiAl(110)", "rev-vdW-DF2": 0.16, "r²SCAN+rVV10": 0.19, "optB88-vdW": 0.03, "RPBE": 0.25}, {"member": "δ-Ni₂Si(100)", "rev-vdW-DF2": -0.23, "r²SCAN+rVV10": -0.31, "optB88-vdW": -0.07, "RPBE": -0.18}, {"member": "θ-CuAl₂(001)", "rev-vdW-DF2": 0.01, "r²SCAN+rVV10": 0.17, "optB88-vdW": -0.06, "RPBE": 0.22}], "agreement": {"margin": 0.05, "all methods but RPBE": {"on_each_member's_sign": {"agree": 28, "disagree": 3, "too_close_to_tell": 3}, "on_each_pair's_order": {"agree": 482, "disagree": 28, "too_close_to_tell": 51}}, "all methods": {"on_each_member's_sign": {"agree": 27, "disagree": 3, "too_close_to_tell": 4}, "on_each_pair's_order": {"agree": 457, "disagree": 48, "too_close_to_tell": 56}}, "r²SCAN+rVV10 against rev-vdW-DF2": {"on_each_member's_sign": {"agree": 30, "disagree": 2, "too_close_to_tell": 2}, "on_each_pair's_order": {"agree": 512, "disagree": 10, "too_close_to_tell": 39}, "mean_difference": -0.0915, "mean_absolute_difference_as_percent_of_the_mean_size": 25.8, "mean_absolute_difference_in_changes_between_members_as_percent_of_their_mean_size": 19.6}, "optB88-vdW against rev-vdW-DF2": {"on_each_member's_sign": {"agree": 30, "disagree": 0, "too_close_to_tell": 4}, "on_each_pair's_order": {"agree": 497, "disagree": 10, "too_close_to_tell": 54}, "mean_difference": -0.0185, "mean_absolute_difference_as_percent_of_the_mean_size": 14.9, "mean_absolute_difference_in_changes_between_members_as_percent_of_their_mean_size": 13.4}, "RPBE against rev-vdW-DF2": {"on_each_member's_sign": {"agree": 31, "disagree": 0, "too_close_to_tell": 3}, "on_each_pair's_order": {"agree": 487, "disagree": 26, "too_close_to_tell": 48}, "mean_difference": -0.00529, "mean_absolute_difference_as_percent_of_the_mean_size": 20.0, "mean_absolute_difference_in_changes_between_members_as_percent_of_their_mean_size": 20.3}}}, {"quantity": "the barrier, as the rise from the reactants to the highest of them, the top and the products, in eV", "methods_and_checks": ["Plane-wave PAW DFT. rev-vdW-DF2 made the structures and vibrations, from starts that learned potentials proposed, and r²SCAN+rVV10, optB88-vdW and RPBE are single points on those structures. optB88-vdW is close kin to rev-vdW-DF2, so their agreement shows little, and RPBE has no dispersion, so it binds large fragments too weakly. A star marks what is adsorbed. Each fragment is alone in its cell on a clean face, where a film that grows is crowded and rough. Energies are electronic, with no zero-point energy unless they say so. Against 15 barriers of small molecules on Ru, Rh, Ir and NiAl, derived from measurements (three are those of functionals that match molecular beams, one of them RPBE), the mean absolute error was 0.41 eV (46% of the mean size) in rev-vdW-DF2, 0.50 (55%) in r²SCAN+rVV10, 0.35 (39%) in optB88-vdW and 0.16 (18%) in RPBE. On average rev-vdW-DF2 put the 7 from the gas 0.56 eV (77%) too low, the 5 splittings on the surface 0.29 eV (31%) too low and the 3 recombinations 0.28 eV (22%) too high. In rev-vdW-DF2, 29 differences between them of over 0.2 eV (0.87 on average) were 58% off, and 86% had the right sign. So rev-vdW-DF2 missed our pass mark (0.2 eV and 25%, with differences under 50% off and 85% right in sign). RPBE met it. Trends between faces are barely tested. No measured case had a halogen, a precursor or a large ligand, or was on Mo or a silicide. No measured case had B, Si, P, a bare cluster or a C–C scission, and the error in an energy of formation grows with each atom."], "members": [{"member": "Al₃Sc(111)", "note": "C2* moves an atom of the slab by 0.87 Å, so it doesn't simply lie on the face as that was cut.", "rev-vdW-DF2": 0.88, "r²SCAN+rVV10": 0.7, "optB88-vdW": 0.83, "RPBE": 1.11}, {"member": "Al₃Ta(110)", "note": "The minimum just after the top lies 0.26 eV below the products apart, so the way back from there is that much higher.", "rev-vdW-DF2": 0.74, "r²SCAN+rVV10": 0.68, "optB88-vdW": 0.69, "RPBE": 0.73}, {"member": "Al₃Ti(110)", "rev-vdW-DF2": 0.86, "r²SCAN+rVV10": 0.83, "optB88-vdW": 0.82, "RPBE": 0.86}, {"member": "C54-TiSi₂(111)", "note": "CCCC* moves an atom of the slab by 1.1 Å, so it doesn't simply lie on the face as that was cut. The top moves an atom of the slab by 1.08 Å, so it doesn't simply lie on the face as that was cut.", "rev-vdW-DF2": 1.19, "r²SCAN+rVV10": 1.14, "optB88-vdW": 1.15, "RPBE": 1.16}, {"member": "CoAl(110)", "note": "C2* had the program's warning on its electronic state: unconfirmed nonmagnetic state. The top has a moment, but r²SCAN+rVV10 would make the whole slab a magnet. So that method ran without spin, and its energy includes rev-vdW-DF2's change with spin, of -0.00 eV.", "rev-vdW-DF2": 1.62, "r²SCAN+rVV10": 1.9, "optB88-vdW": 1.47, "RPBE": 1.64}, {"member": "CoSi(100)", "rev-vdW-DF2": 0.97, "r²SCAN+rVV10": 0.76, "optB88-vdW": 1.14, "RPBE": 1.32}, {"member": "CoSi₂(111)", "note": "CCCC* moves an atom of the slab by 1.12 Å, so it doesn't simply lie on the face as that was cut. The top moves an atom of the slab by 1.07 Å, so it doesn't simply lie on the face as that was cut.", "rev-vdW-DF2": 0.71, "r²SCAN+rVV10": 0.83, "optB88-vdW": 0.56, "RPBE": 0.6}, {"member": "CsCl-type RuSi(110)", "note": "CCCC* moves an atom of the slab by 1.09 Å, so it doesn't simply lie on the face as that was cut.", "rev-vdW-DF2": 1.19, "r²SCAN+rVV10": 1.33, "optB88-vdW": 1.15, "RPBE": 1.1}, {"member": "Ir(111)", "rev-vdW-DF2": 1.37, "r²SCAN+rVV10": 1.33, "optB88-vdW": 1.44, "RPBE": 1.34}, {"member": "Ir(211)", "rev-vdW-DF2": 0.73, "r²SCAN+rVV10": 0.72, "optB88-vdW": 0.72, "RPBE": 0.75}, {"member": "IrAl(110)", "rev-vdW-DF2": 1.41, "r²SCAN+rVV10": 1.44, "optB88-vdW": 1.34, "RPBE": 1.43}, {"member": "IrSi(011)", "rev-vdW-DF2": 1.52, "r²SCAN+rVV10": 1.75, "optB88-vdW": 1.61, "RPBE": 1.69}, {"member": "MnP-type RhSi(011)", "rev-vdW-DF2": 2.12, "r²SCAN+rVV10": 2.24, "optB88-vdW": 2.27, "RPBE": 2.31}, {"member": "Mo(110)", "rev-vdW-DF2": 0.56, "r²SCAN+rVV10": 0.6, "optB88-vdW": 0.54, "RPBE": 0.58}, {"member": "Mo(321)", "rev-vdW-DF2": 0.23, "r²SCAN+rVV10": 0.21, "optB88-vdW": 0.2, "RPBE": 0.19}, {"member": "Mo₃Si(110)", "rev-vdW-DF2": 1.04, "r²SCAN+rVV10": 1.07, "optB88-vdW": 1.0, "RPBE": 1.07}, {"member": "NbSi₂(10-12)", "rev-vdW-DF2": 1.36, "r²SCAN+rVV10": 1.47, "optB88-vdW": 1.33, "RPBE": 1.38}, {"member": "NiAl(110)", "rev-vdW-DF2": 0.64, "r²SCAN+rVV10": 0.72, "optB88-vdW": 0.62, "RPBE": 0.8}, {"member": "NiSi(111)", "note": "On a rigid slab the saddle has no imaginary mode, so its lowest one is left out of the rates.", "rev-vdW-DF2": 1.54, "r²SCAN+rVV10": 1.58, "optB88-vdW": 1.51, "RPBE": 1.56}, {"member": "NiSi₂(111)", "note": "CCCC* moves an atom of the slab by 1.09 Å, so it doesn't simply lie on the face as that was cut. The top moves an atom of the slab by 0.95 Å, so it doesn't simply lie on the face as that was cut.", "rev-vdW-DF2": 0.78, "r²SCAN+rVV10": 0.75, "optB88-vdW": 0.73, "RPBE": 0.76}, {"member": "PtSi(011)", "rev-vdW-DF2": 3.1, "r²SCAN+rVV10": 3.33, "optB88-vdW": 3.19, "RPBE": 3.3}, {"member": "Rh(111)", "rev-vdW-DF2": 1.56, "r²SCAN+rVV10": 1.56, "optB88-vdW": 1.56, "RPBE": 1.52}, {"member": "Rh(211)", "rev-vdW-DF2": 0.73, "r²SCAN+rVV10": 0.7, "optB88-vdW": 0.72, "RPBE": 0.75}, {"member": "RhAl(110)", "rev-vdW-DF2": 1.29, "r²SCAN+rVV10": 1.28, "optB88-vdW": 1.22, "RPBE": 1.33}, {"member": "Ru(0001)", "rev-vdW-DF2": 1.25, "r²SCAN+rVV10": 1.23, "optB88-vdW": 1.3, "RPBE": 1.27}, {"member": "Ru(10-15)", "rev-vdW-DF2": 0.53, "r²SCAN+rVV10": 0.5, "optB88-vdW": 0.51, "RPBE": 0.53}, {"member": "RuAl(100)", "rev-vdW-DF2": 0.58, "r²SCAN+rVV10": 0.36, "optB88-vdW": 0.57, "RPBE": 0.74}, {"member": "ScSi(010)", "rev-vdW-DF2": 0.71, "r²SCAN+rVV10": 0.7, "optB88-vdW": 0.87, "RPBE": 1.05}, {"member": "TaSi₂(10-12)", "rev-vdW-DF2": 1.43, "r²SCAN+rVV10": 1.54, "optB88-vdW": 1.39, "RPBE": 1.46}, {"member": "tetragonal MoSi₂(112)", "note": "On a rigid slab the saddle has no imaginary mode, so its lowest one is left out of the rates. The top moves an atom of the slab by 0.8 Å, so it doesn't simply lie on the face as that was cut. ", "rev-vdW-DF2": 1.86, "r²SCAN+rVV10": 1.93, "optB88-vdW": 1.79, "RPBE": 1.84}, {"member": "tetragonal WSi₂(112)", "note": "On a rigid slab the saddle has no imaginary mode, so its lowest one is left out of the rates. The top moves an atom of the slab by 0.93 Å, so it doesn't simply lie on the face as that was cut.", "rev-vdW-DF2": 1.86, "r²SCAN+rVV10": 1.94, "optB88-vdW": 1.81, "RPBE": 1.87}, {"member": "γ-TiAl(110)", "rev-vdW-DF2": 0.77, "r²SCAN+rVV10": 0.84, "optB88-vdW": 0.7, "RPBE": 0.87}, {"member": "δ-Ni₂Si(100)", "rev-vdW-DF2": 0.99, "r²SCAN+rVV10": 0.88, "optB88-vdW": 1.11, "RPBE": 1.41}, {"member": "θ-CuAl₂(001)", "note": "The top moves an atom of the slab by 0.77 Å, so it doesn't simply lie on the face as that was cut.", "rev-vdW-DF2": 1.16, "r²SCAN+rVV10": 1.16, "optB88-vdW": 1.06, "RPBE": 1.33}], "agreement": {"margin": 0.05, "all methods but RPBE": {"on_each_member's_sign": {"agree": 34, "disagree": 0}, "on_each_pair's_order": {"agree": 470, "disagree": 22, "too_close_to_tell": 69}}, "all methods": {"on_each_member's_sign": {"agree": 34, "disagree": 0}, "on_each_pair's_order": {"agree": 446, "disagree": 40, "too_close_to_tell": 75}}, "r²SCAN+rVV10 against rev-vdW-DF2": {"on_each_member's_sign": {"agree": 34, "disagree": 0}, "on_each_pair's_order": {"agree": 491, "disagree": 7, "too_close_to_tell": 63}, "mean_difference": 0.0212, "mean_absolute_difference_as_percent_of_the_mean_size": 7.2, "mean_absolute_difference_in_changes_between_members_as_percent_of_their_mean_size": 20.8}, "optB88-vdW against rev-vdW-DF2": {"on_each_member's_sign": {"agree": 34, "disagree": 0}, "on_each_pair's_order": {"agree": 503, "disagree": 7, "too_close_to_tell": 51}, "mean_difference": -0.0106, "mean_absolute_difference_as_percent_of_the_mean_size": 5.5, "mean_absolute_difference_in_changes_between_members_as_percent_of_their_mean_size": 14.2}, "RPBE against rev-vdW-DF2": {"on_each_member's_sign": {"agree": 34, "disagree": 0}, "on_each_pair's_order": {"agree": 482, "disagree": 16, "too_close_to_tell": 63}, "mean_difference": 0.0697, "mean_absolute_difference_as_percent_of_the_mean_size": 8.0, "mean_absolute_difference_in_changes_between_members_as_percent_of_their_mean_size": 22.2}}}]}